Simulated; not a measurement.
{"formula": "Ba3ThSe5S2", "space_group": "Imm2", "property": "point defect", "of": {"defect": "Br on S's site"}, "method": {"name": "HSE06 supercell at one k-point, with the atoms held where r²SCAN+rVV10 left them after a search in PBEsol, and corrected for its size", "program": "VASP 6.6.1, with our DFT code for the band gap and the permittivities, and pydefect 0.10.1 for the correction", "known_error": "Twenty donors' levels were 0.13 eV from measured ones on average, but the eight deeper than 0.1 eV were 0.3 off and the worst 1.2; it binds localised holes less deeply than our study in r²SCAN, by up to 2 eV in the widest gaps."}, "notes": ["Charges from +1 to −1 were calculated, in a supercell of 55 atoms whose images lie 11.7 Å apart. There, at one mean-value k-point, away from Γ, VASP relaxed eleven defect structures with PBEsol, and then, with r²SCAN+rVV10, the best at each charge that the defect held. A relaxation stops, often at its first step in the second functional, once it is predicted to gain under 4 meV more in the first or 8 meV in the second, and that gain is counted. One that runs out of steps may have up to 50 meV left. The size correction (after Kumagai and Oba) uses a static permittivity of 10.3 to 13.3 by axis.", "Only the nearest neighbours are listed, so longer bonds may be left out.", "The remaining notes are on the crystal's structure and ground state.", "The gap in r²SCAN+rVV10 is typically 20 to 30% too narrow, by our tests."], "caution": "Some of these results are doubtful; see the notes after them.", "values": {"host_band_gap_eV": 2.48, "stable_charges": [1, -1], "transition_levels": [{"charges": "+1/-1", "above_valence_band_eV": 1.01, "below_conduction_band_eV": 1.47}]}, "structure": {"cell": {"a": 5.818, "b": 12.45, "c": 9.342}, "sites": [["Ba", "2a", 0, 0, 0], ["Ba", "4d", 0, 0.2625, 0.2986], ["Th", "2b", 0, 0.5, 0.92], ["Se", "2a", 0, 0, 0.3603], ["Se", "4d", 0, 0.2652, 0.9537], ["Se", "4d", 0, 0.4046, 0.6177], ["S", "4c", 0.3196, 0, 0.7088]], "relaxed_in": "r²SCAN+rVV10", "starting_structure": "a calculated one, made by putting other elements into a structure from the Materials Project or the Crystallography Open Database and relaxing it with the learned potential PET-OMat"}, "ground_state": {"method": "r²SCAN+rVV10", "program": "our DFT code", "energy_above_hull_meV_per_atom": 33, "magnetic_order": "none"}, "notes_on_the_results": {"notes": ["VASP then ran HSE06 on four of the defect's structures and on the perfect cell, with the atoms held. Those are the states that were stable in r²SCAN or might become so, and the hybrid hasn't tested any other charge. The valence-band top is the perfect cell's highest level, moved by r²SCAN's step from its k-point to the true top, and the gap of 2.5 eV is HSE06's by our DFT code. These values leave out spin–orbit coupling, which narrows the ground state's gap by 0.05 eV.", "As the Fermi level rises through the gap, the defect's charge goes from +1 to −1. (+1/−1) lies 1.01 eV above the valence-band top and 1.47 eV below the conduction-band bottom. It takes more than one electron at once (negative U), and there the charge 0 lies 0.22 eV higher.", "Counting from the valence-band top, the study from r²SCAN+rVV10's energies, in the same gap, has (+1/0) at 0.82 eV; (0/−1) at 0.87 eV. That study's energy at a charge of 0 isn't plain r²SCAN's, whose self-interaction tends to spread a carrier. The trapped hole's energy is taken from its orbital, as calculated in the same structure without that carrier.", "At a charge of +1, it has 1 Th at 3.06 Å, 3 Ba at 3.21 to 3.34 Å, 2 S at 3.28 to 3.49 Å and 1 Se at 3.72 Å, where S had 1 S at 2.10 Å, 1 Th at 2.89 Å, 3 Ba at 3.25 to 3.30 Å and 1 Se at 3.75 Å, and lies 0.3 Å off the site, and one S atom has moved 1.1 Å away from the defect's site. At a charge of −1, it has 2 S at 3.10 to 3.28 Å, 1 Th at 3.11 Å, 3 Ba at 3.13 to 3.47 Å and 1 Se at 3.45 Å, where S had 1 S at 2.10 Å, 1 Th at 2.89 Å and 3 Ba at 3.25 to 3.30 Å, and lies 0.7 Å off the site.", "With self-interaction taken out, the study in r²SCAN traps a hole 0.87 eV from the valence-band top, at a charge of 0. Methods can differ by half an eV or more on such a carrier, even on one structure.", "HSE06 often makes so wide a gap too narrow, by a few tenths of an eV or, in the widest, by over 2 eV, so levels may lie further from one edge or both than is given, and one just inside the true gap may be missed."]}, "run_times": {"this_property": ["Our DFT code, r²SCAN single point, 2 runs (11 atoms): 14 s (32 k-points) and 29 s (135 k-points) on 4 vCPUs (Intel Xeon).", "Our DFT code, r²SCAN single point with band energies, 4 runs (11 atoms): from 14 s (32 k-points, bands at 17 k-points) to 38 s (32 k-points, bands at 57 k-points) on 4 vCPUs, summing to 93 s.", "Our DFT code, HSE06 single point with band energies (11 atoms, 32 k-points, bands at 2 k-points): 1.9 min on 16 vCPUs (Intel Xeon).", "Our DFT code, r²SCAN DFPT Γ-point phonons, permittivity and Born charges with their ground state (11 atoms, 45 k-points, further k-points of its own for the field's response): 35 s on 16 vCPUs (AMD EPYC).", "pydefect, finite-size charge corrections, 28 runs: 1 to 3 s each on 4 vCPUs, summing to 56 s.", "Its runs, timed or not, include those on the perfect crystal, and the semilocal search for the defect's structures."]}}